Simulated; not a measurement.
{"formula": "Sr2Pd4Sb3As", "space_group": "P-4m2", "property": "band gap", "method": {"name": "HSE06, without phonons or spin–orbit coupling, but for the values that name the coupling", "program": "dft", "known_error": "In our tests HSE06 closed several narrow gaps, of up to 0.3 eV, and an optical one of 0.75 eV. A zero can also be false where the real crystal has a lower symmetry."}, "values": {"band_gap_eV": 0.0, "band_gap_with_spin_orbit_eV": 0.0}, "structure": {"cell": {"a": 4.637, "c": 10.539}, "sites": [["Sr", "2g", 0, 0.5, 0.2516], ["Pd", "1a", 0, 0, 0], ["Pd", "1b", 0.5, 0.5, 0], ["Pd", "2g", 0, 0.5, 0.6191], ["Sb", "1c", 0.5, 0.5, 0.5], ["Sb", "2g", 0, 0.5, 0.8698], ["As", "1d", 0, 0, 0.5]], "relaxed_in": "r²SCAN", "starting_structure": "a calculated one from the Alexandria database"}, "ground_state": {"method": "r²SCAN", "program": "dft", "energy_above_hull_meV_per_atom": 12, "band_gap_eV": 0.0, "band_gap_with_spin_orbit_eV": 0.0, "magnetic_order": "none"}, "notes_on_the_results": {"notes": ["When HSE06 is made self-consistent with spin–orbit coupling, there is still no gap."]}, "run_times": {"this_property": ["HSE06 single point with band energies (10 atoms, 64 k-points, bands at 2 k-points): 28 s on 16 vCPUs (AMD EPYC).", "r²SCAN+SOC single point with band energies (10 atoms, 128 k-points, with a search for the band edges over many further k-points): 43 s on 16 vCPUs (AMD EPYC).", "HSE06+SOC single point with band energies (10 atoms, 64 k-points, bands at 1 k-point): 1.9 min on 32 vCPUs (AMD EPYC).", "Together these used 80 vCPU-minutes."]}}